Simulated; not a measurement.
{"formula": "BaAu2S2", "space_group": "I4_1/amd", "property": "Seebeck coefficient against doping and temperature", "of": {"carriers": "holes"}, "method": {"name": "Boltzmann equation at a constant relaxation time, on HSE06's bands with spin–orbit coupling, as our own script fitted them to its levels and r²SCAN's", "program": "The DFT code and BoltzTraP2 26.3.1"}, "notes": ["BoltzTraP2 interpolated the bands from 132 k-points that symmetry leaves distinct, and misses further points near the edges by about 2 meV.", "Each mass is that of one parabolic band with as many holes and the same conductivity or Seebeck coefficient.", "The values without an axis are for grains of all orientations side by side.", "While one sign of carrier conducts, the coefficient depends on how the relaxation time changes with energy, and not on its length. The second set of values has scattering in proportion to the density of states, which in doped crystals missed measurements by more, nearly always falling short, and sometimes had the wrong sign.", "The highest power factor is sought among the dopings of 10¹⁷ to 10²¹ per cm³ that give the coefficient the carriers' own sign, and leave the Fermi level within 0.5 eV of the gap.", "Doping only moves the Fermi level in the static crystal's bands, which is crude at 10²¹ per cm³. Phonon drag and polarons are left out, and whether the crystal can be so doped or so heated isn't calculated.", "The remaining notes are on the crystal's structure and ground state.", "The gap in r²SCAN+rVV10 is typically 20 to 30% too narrow, by our tests."], "caution": "Some of these results are doubtful; see the notes after them.", "values": {"net_doping_per_cm3": [1e+18, 1e+19, 1e+20, 1e+21], "seebeck_coefficient_microvolt_per_K": {"300 K": [552, 357, 181, 49], "600 K": [654, 457, 264, 91], "900 K": [706, 508, 312, 130]}, "seebeck_coefficient_with_scattering_by_density_of_states_microvolt_per_K": {"300 K": [464, 270, 104, 34], "600 K": [582, 384, 199, 55], "900 K": [643, 445, 252, 78]}, "seebeck_coefficient_by_axis_microvolt_per_K": {"a": {"300 K": [555, 359, 184, 49], "600 K": [657, 459, 265, 91], "900 K": [706, 508, 312, 128]}, "c": {"300 K": [518, 322, 142, 39], "600 K": [616, 419, 228, 105], "900 K": [700, 502, 310, 170]}}, "conductivity_over_relaxation_time_1e18_per_ohm_m_s": {"300 K": [0.042, 0.41, 3.9, 30], "600 K": [0.035, 0.34, 3.3, 27], "900 K": [0.029, 0.29, 2.8, 23]}, "conductivity_over_relaxation_time_by_axis_1e18_per_ohm_m_s": {"a": {"300 K": [0.058, 0.58, 5.5, 43], "600 K": [0.049, 0.49, 4.8, 39], "900 K": [0.041, 0.41, 4.0, 34]}, "c": {"300 K": [0.0087, 0.085, 0.71, 2.6], "600 K": [0.0052, 0.052, 0.47, 2.8], "900 K": [0.0039, 0.039, 0.37, 2.9]}}, "fermi_level_below_the_valence_band_top_eV": {"300 K": [-0.09, -0.03, 0.04, 0.19], "600 K": [-0.26, -0.14, -0.01, 0.17], "900 K": [-0.45, -0.27, -0.09, 0.14]}, "conductivity_mass_in_electron_masses": {"300 K": [0.68, 0.68, 0.72, 0.94], "600 K": [0.82, 0.82, 0.84, 1.0], "900 K": [0.98, 0.98, 1.0, 1.2]}, "seebeck_mass_in_electron_masses": {"300 K": [1.6, 1.6, 1.8, 1.6], "600 K": [1.7, 1.7, 1.8, 1.6], "900 K": [1.7, 1.7, 1.7, 1.7]}, "highest_power_factor_over_relaxation_time_1e10_W_per_m_K2_s": {"300 K": 14, "600 K": 30, "900 K": 42}, "doping_at_that_power_factor_per_cm3": {"300 K": 2e+20, "600 K": 4e+20, "900 K": 6e+20}, "seebeck_coefficient_at_that_power_factor_microvolt_per_K": {"300 K": 129, "600 K": 165, "900 K": 172}, "gap_of_these_bands_eV": 2.36}, "structure": {"origin_choice": 2, "cell": {"a": 6.411, "c": 12.801}, "sites": [["Ba", "4a", 0, 0.75, 0.125], ["Au", "8d", 0, 0, 0.5], ["S", "8e", 0, 0.25, 0.1201]], "relaxed_in": "r²SCAN+rVV10", "starting_structure": "a measured one from the Crystallography Open Database"}, "ground_state": {"method": "r²SCAN+rVV10", "program": "dft", "energy_above_hull_meV_per_atom": 0, "magnetic_order": "none"}, "notes_on_the_results": {"notes": ["The bands are r²SCAN's, corrected by a fit to HSE06's own levels at 35 k-points. Near the edges the fit misses a point that is left out of it by about 3 meV, on average.", "The bands have a gap of 2.36 eV, against a gap of 1.74 eV in r²SCAN with spin–orbit coupling.", "Within 0.3 eV of their top, the valence bands have maxima at Γ (one valley, shared by 2 bands) and at the zone-boundary point k = (0, 0, 1) (one valley, shared by 2 bands, 0.06 eV lower). Here k is in the reciprocal axes of the conventional cell. Valleys with a barrier of under 15 meV between them count as one."], "on_the_method": {"known_error": "In our only tests with gaps over 1 eV in r²SCAN, on three oxides and TiCoSb, whose gaps reach 2.2 eV, it fell short of all 14 measured coefficients, typically by a third."}}, "run_times": {"this_property": ["r²SCAN single point, 2 runs (10 atoms): 5 s (32 k-points) and 11 s (147 k-points) on 4 vCPUs (Intel Xeon 6975P-C).", "r²SCAN single point with band energies, 2 runs (10 atoms, 32 k-points): 7 s (bands at 6 k-points) and 10 s (bands at 40 k-points) on 4 vCPUs (Intel Xeon 6975P-C).", "r²SCAN+SOC single point with band energies, 3 runs (10 atoms, 32 k-points): from 13 s (bands at 20 k-points) to 29 s (bands at 68 k-points) on 16 vCPUs (AMD EPYC), summing to 70 s.", "r²SCAN+SOC single point with band energies (10 atoms, 32 k-points, bands at 5 k-points): 21 s on 4 vCPUs (AMD EPYC).", "Gaussian-process model of a hybrid's correction to the bands, 3 runs: 1 s each on 4 vCPUs (Intel Xeon), summing to 3 s.", "HSE06+SOC single point with band energies, 2 runs (10 atoms, 16 k-points, light settings): 1.7 min (bands at 12 k-points) and 3.2 min (bands at 18 k-points) on 16 vCPUs (AMD EPYC).", "BoltzTraP2, band interpolation and Boltzmann transport (10 atoms, 9 bands, 132 irreducible k-points): 4 s on 4 vCPUs (Intel Xeon).", "BoltzTraP2, band interpolation and search for valleys (10 atoms, 9 bands, 132 irreducible k-points): 2 s on 4 vCPUs (Intel Xeon).", "Together these used 1.7 vCPU-hours."]}}